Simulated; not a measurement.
{"formula": "Sc3SbTe3", "space_group": "I4_132", "property": "Bader charges", "method": {"name": "r²SCAN+rVV10, with Bader's analysis of the density", "program": "our DFT code", "known_error": "In our tests on over 100 crystals, our DFT code's and VASP's mean charges of an element differed by 0.01 e in the median, and by about 0.3 e at most, in perchlorates, where our DFT code's match a calculation with all the electrons."}, "notes": ["A Bader charge is not an oxidation state: in a salt it's usually smaller, and in an alloy it also counts how the atoms share the space.", "Our own script averages the atoms' charges, and gives any maximum of the density on a bond between two like atoms of a non-metal or metalloid to those atoms.", "Electrons between the atoms, as in an electride, count as an atom's unless the density has a maximum there.", "The values leave out spin–orbit coupling."], "values": {"mean_charges_e": {"Sc": 1.65, "Sb": -1.58, "Te": -1.13}, "mean_basin_volumes_Å3": {"Sc": 11.9, "Sb": 38.0, "Te": 41.8}}, "structure": {"cell": {"a": 11.675}, "sites": [["Sc", "24g", 0.125, 0.1261, 0.3761], ["Sb", "8a", 0.125, 0.125, 0.125], ["Te", "24h", 0.125, 0.3751, 0.8749]], "relaxed_in": "r²SCAN+rVV10", "starting_structure": "a calculated one from the Alexandria database"}, "ground_state": {"method": "r²SCAN+rVV10", "program": "our DFT code", "energy_above_hull_meV_per_atom": 8, "magnetic_order": "none"}, "notes_on_the_results": {"notes": ["The remaining notes are on the crystal's structure and ground state.", "Spin–orbit coupling takes the ground state's density of states at the Fermi level from 0.06 to 0.08 per eV per atom."]}, "run_times": {"this_property": ["Our DFT code, r²SCAN+rVV10 single point with Bader charges (28 atoms, 5×5×5 k-mesh): 40 s on 16 vCPUs (AMD EPYC)."]}}